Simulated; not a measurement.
{"formula": "Y5Nb2O12", "space_group": "C2/m", "property": "electric field gradients and quadrupole couplings", "method": {"name": "r²SCAN", "program": "dft", "known_error": "In our tests on 74 crystals, none a known magnet or with a U, 83 quadrupole couplings lay typically 10% from the measured ones, but small ones can be far off, and in four salts with nearly degenerate d orbitals Fe's Mössbauer splittings were mostly 1.6 to 3 times too large."}, "notes": ["The gradients are for atoms at rest. Vzz is the tensor's principal value of largest size. A coupling is the size of eQVzz/h, for the isotope's tabulated quadrupole moment Q (Stone, IAEA, INDC(NDS)-0833, 2021). A site's number counts its element's sites in the structure's order.", "The gradients are those of the magnetic state, whose order, uneven filling of the orbitals or slight distortion can give a site a gradient or an asymmetry that the structure's symmetry forbids. Where it makes a site's atoms differ, the largest is given. An NQR line leaves out the hyperfine field of that order, which would split it.", "The remaining notes are on the crystal's structure and ground state.", "r²SCAN can choose the wrong magnetic order, or give one to a crystal that really has none."], "caution": "The crystal's structure or ground state is in some doubt; see the notes after the results.", "values": {"sites": {"Y1": {"Vzz_1e21_V_per_m2": 6.58, "asymmetry": 0.46}, "Y2": {"Vzz_1e21_V_per_m2": 3.82, "asymmetry": 0.23}, "Y3": {"Vzz_1e21_V_per_m2": 3.21, "asymmetry": 0.31}, "Nb": {"Vzz_1e21_V_per_m2": -6.46, "asymmetry": 0.23, "Vzz_axis": "towards a neighbouring O", "isotope": "93Nb", "quadrupole_coupling_size_MHz": 50.0, "highest_NQR_line_MHz": 8.3}, "O1": {"Vzz_1e21_V_per_m2": -1.21, "asymmetry": 0.77, "isotope": "17O", "quadrupole_coupling_size_MHz": 0.748, "highest_NQR_line_MHz": 0.206}, "O2": {"Vzz_1e21_V_per_m2": 0.87, "asymmetry": 0.17, "isotope": "17O", "quadrupole_coupling_size_MHz": 0.539, "highest_NQR_line_MHz": 0.161}, "O3": {"Vzz_1e21_V_per_m2": -1.12, "asymmetry": 0.42, "isotope": "17O", "quadrupole_coupling_size_MHz": 0.692, "highest_NQR_line_MHz": 0.201}, "O4": {"Vzz_1e21_V_per_m2": -2.04, "asymmetry": 0.67, "isotope": "17O", "quadrupole_coupling_size_MHz": 1.26, "highest_NQR_line_MHz": 0.353}}}, "structure": {"cell": {"a": 12.321, "b": 5.88, "c": 7.391, "beta": 107.57}, "sites": [["Y", "2a", 0, 0, 0], ["Y", "4i", 0.3021, 0, 0.1372], ["Y", "4i", 0.3095, 0, 0.6753], ["Nb", "4h", 0, 0.2368, 0.5], ["O", "4i", 0.0008, 0, 0.3043], ["O", "4i", 0.4993, 0, 0.6903], ["O", "8j", 0.1541, 0.2509, 0.074], ["O", "8j", 0.1652, 0.2652, 0.5846]], "relaxed_in": "r²SCAN", "starting_structure": "a calculated one from the Alexandria database"}, "ground_state": {"method": "r²SCAN", "program": "dft", "energy_above_hull_meV_per_atom": 17, "magnetic_order": "antiferromagnetic"}, "notes_on_the_results": {"notes": ["By Löwdin's projections, Nb's d orbitals hold 3.21 electrons, and dxy + dx²−y² − (dxz + dyz)/2 − dz² is +0.23, with z along the axis of Vzz. These counts move charge from anions to cations, so they compare only between sites with like neighbours, and to about 0.03 electron. A positive imbalance makes Vzz more positive, but uneven p orbitals, which aren't counted, often outweigh it.", "The remaining notes are on the crystal's structure and ground state.", "Where a spin is spread over several atoms, as here, the gap in r²SCAN was typically about half of HSE06's in our tests."]}, "run_times": {"this_property": ["r²SCAN single point with electric field gradients (38 atoms, 80 k-points, spin-polarised): 48 s on 16 vCPUs (AMD EPYC).", "r²SCAN single point (38 atoms, 80 k-points, spin-polarised): 2.3 min on 16 vCPUs (AMD EPYC).", "Together these used 50 vCPU-minutes."]}}